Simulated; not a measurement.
{"formula": "Co2SiO4", "space_group": "Pnma", "property": "relaxed structure and ground state", "method": {"name": "r²SCAN", "program": "VASP 6.6.1", "in_general": "The crystal is relaxed with density functional theory in VASP, a plane-wave PAW code, using r²SCAN, a meta-GGA functional, with spin. DFT starts from a learned potential's guess (PET-MAD or PET-OMat) where that lies near the starting structure, and from the starting structure too where the guess goes far. A few collinear magnetic orders are tried wherever a moment survives, and the relaxation keeps the starting symmetry unless such an order lowers it. All this is at 0 K, for perfectly ordered crystals, without zero-point energy, spin–orbit coupling, a Hubbard U or long-range dispersion forces. VASP gives the energies, forces and stresses, and our own optimiser moves the atoms and the cell, with the stress corrected for the finite cutoff."}, "structure": {"cell": {"a": 10.219, "b": 5.979, "c": 4.784}, "sites": [["Co", "4a", 0, 0, 0], ["Co", "4c", 0.2249, 0.25, 0.4926], ["Si", "4c", 0.4054, 0.25, 0.9277], ["O", "4c", 0.0532, 0.25, 0.7141], ["O", "4c", 0.4078, 0.25, 0.2673], ["O", "8d", 0.164, 0.5323, 0.2804]], "relaxed_in": "r²SCAN", "starting_structure": "a measured one from the Crystallography Open Database", "before_relaxation": {"space_group": "Pnma", "cell": {"a": 10.3, "b": 6.003, "c": 4.782}, "sites": [["Co", "4a", 0, 0, 0], ["Co", "4c", 0.2235, 0.25, 0.4914], ["Si", "4c", 0.4051, 0.25, 0.9282], ["O", "4c", 0.0513, 0.25, 0.7156], ["O", "4c", 0.408, 0.25, 0.2671], ["O", "8d", 0.1642, 0.5336, 0.2817]]}}, "values": {"volume_Å3_per_atom": 10.44, "density_g_per_cm3": 4.77, "formation_energy_eV_per_atom": -1.93, "cohesive_energy_eV_per_atom": 5.54, "band_gap_eV": 1.21, "least_direct_gap_eV": 1.35, "magnetic_order": "ferrimagnetic", "net_spin_moment_μB_per_formula_unit": 1.5, "largest_atomic_spin_moment_μB": 2.58}, "measured": ["Measured at 300 K: a = 10.300 Å, b = 6.003 Å and c = 4.782 Å (Sazonov et al., Acta Crystallographica B, 2008; COD 2104226). The relaxed volume is 1.1% smaller. In the measured cell, the relaxed fractional coordinates put every atom within 0.03 Å of its measured place."], "notes_on_the_results": {"notes": ["Relaxed Co₂SiO₄: space group Pnma, 28 atoms in the primitive cell, 10.44 Å³ per atom, 4.77 g/cm³", "Neighbours: Co1 has 6 O (2 at 2.09, 2 at 2.10 and 2 at 2.15 Å) [CoO₆ octahedron, angles 74 to 106°]. Co2 has 6 O at 2.05 to 2.21 Å [CoO₆ octahedron, angles 72 to 110°]. Si has 4 O (1 at 1.62, 2 at 1.64 and 1 at 1.66 Å) [SiO₄ tetrahedron, angles 103 to 116°]. O1 has 1 Si at 1.66 Å and 3 Co (1 at 2.05 and 2 at 2.10 Å). O2 has 1 Si at 1.62 Å and 3 Co (2 at 2.09 and 1 at 2.16 Å). O3 has 1 Si at 1.64 Å and 3 Co (1 at 2.07, 1 at 2.15 and 1 at 2.21 Å). The shortest Co–Si distance is 2.71 Å, Co–Co 2.99 Å and Si–Si 3.63 Å.", "Formation energy: −1.930 eV per atom, from ferromagnetic fcc Co (space group Fm-3m, lower in r²SCAN than its usual form), Si (space group Fd-3m) and O₂ molecules.", "Magnetism: ferrimagnetic, with a net moment of 1.50 μB per formula unit (μ₀M = 0.239 T). Spins are opposed in half of the Co1–Co1 pairs at 2.99 Å and in 1/4 of the Co1–Co2 pairs at 3.18 Å. The moments within atomic spheres, whose radii are about 0.4 of each atom's shortest bond and so grow with it, are Co1 2.56 and −2.55; Co2 ±2.58; O1 0.04; O2 0.11 and −0.03; O3 0.04 and −0.04 μB.", "This is the lowest state found from 36 collinear starts. On the structure to which parallel spins first relaxed, rougher runs with fewer k-points give the states these energies in meV per Co, by the share of pairs that are opposed: this order (half of Co1–Co1 at 2.99 Å, 1/4 of Co1–Co2 at 3.16 Å, 3/4 at 3.65 Å and none of Co2–Co2 at 5.52 Å), −21; half of Co1–Co1 at 2.99 Å, half of Co1–Co2 at 3.16 Å, 3/4 at 3.65 Å and half of Co2–Co2 at 5.52 Å, −16.9; all of Co1–Co1 at 2.99 Å, half of Co1–Co2 at 3.16 Å, half at 3.65 Å and none of Co2–Co2 at 5.52 Å, −15.6; parallel, 0. With each relaxed and with the full k-points, this state lies 12.5 meV per Co below parallel spins. The list leaves out further states, from −15.5 up.", "Parallel spins gain 13.4 meV per Co by a distortion that changes the crystal's symmetry, to which an opposed order led, and the comparison allows for that.", "This order strains the crystal by up to 0.4% and shifts atoms by up to 0.02 Å, which is averaged out in the structure above. Before that averaging, half of Co1 has 6 O (2 at 2.09, 2 at 2.10 and 2 at 2.17 Å) and half has 6 O (2 at 2.08, 2 at 2.11 and 2 at 2.13 Å).", "Band gap (r²SCAN): 1.21 eV, from the top of the valence bands at Γ in the majority spin to the bottom of the conduction bands at the zone-boundary point k = (0, 0, 0.5) in the other. The least direct gap within one spin is 1.35 eV, at a point near k = (0.06, 0.17, 0.31). Here k is in the reciprocal axes of the conventional cell."]}, "run_times": {"this_calculation": ["The learned potential PET-OMat, first guess at the structure, which DFT may not use (28 atoms): 12 s on 4 vCPUs (Intel Xeon).", "VASP, r²SCAN single point, 21 runs (28 atoms, 18 k-points, light settings): from 16 min to 93 min (both of those: spin-polarised) on 4 vCPUs, summing to 8.7 h.", "VASP, r²SCAN single point, 28 runs (spin-polarised): from 7.0 min (28 atoms, 18 k-points, light settings) to 2.3 h (28 atoms, 80 k-points) on 16 vCPUs, summing to 15 h.", "The learned potential PET-OMat, finite-difference Hessian to precondition DFT's relaxation, 8 runs (28 atoms): 9 to 16 s each on 4 vCPUs (Intel Xeon), summing to 1.8 min.", "VASP, r²SCAN relaxation, 6 runs (28 atoms, spin-polarised): from 20 min (18 k-points, 3 steps) to 61 min (18 k-points, 4 steps) on 16 vCPUs, summing to 3.9 h.", "VASP, r²SCAN relaxation, 3 runs (28 atoms, spin-polarised): from 22 min (80 k-points, 1 step) to 3.5 h (168 k-points, 5 steps) on 32 vCPUs (AMD EPYC), summing to 4.4 h.", "VASP, r²SCAN single point with band energies (28 atoms, 80 k-points, bands at 187 k-points, spin-polarised): 47 min on 32 vCPUs (Intel Xeon).", "Together these used 502 vCPU-hours."]}}